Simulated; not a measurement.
{"material": "amorphous SiO₂/largely crystalline HfO₂ with an oxide layer of 75% Ce and 25% Tc", "family": "dipole layers between amorphous silica and largely crystalline hafnia", "design": {"dopant": "Ce", "codopant": "Tc", "share": 25}, "added_cations_1e14_per_cm2": {"Ce": 5.44, "Tc": 1.81}, "method": "Learned potentials made this structure. NEP89 quenched the two films, and PET-MAD relaxed them, and then, with every mass set to 25 u, melted the middle of the stack at 5000 K, held it at 3200 K for 4.5 ps, cooled it to 1400 K in 9 ps and then to 100 K, and relaxed it. r²SCAN at 500 eV (PAW, Γ point, dipole correction) then relaxed it for up to 12 steps, towards 0.12 eV/Å. Atoms tagged 0 stayed where the potentials put them, and those tagged 2 moved as one body. The undoped stacks' and crystalline oxides' values were calculated beforehand in the DFT code, with the same PAW files. A threshold shift is the vacuum step of a blank, which is the same stack with a layer of HfO₂, less this stack's. In trials with Tc alone, no chain of bonds joined the silica to the hafnia in 8 of 11 cells. The shift of such a cell is that of two separate faces with the oxide between them, and not of a bonded gate stack.", "check_against_measurements": "This method missed its check: for six elements, differences between mean shifts were 0.32 V off, where 0.25 was allowed and predicting no change gives 0.44. That supports a large change's direction, and not its size. The other quantities are unchecked. No measured shift was compared for Ce. No measured shift was compared for Tc.", "limits": "There is no silicon channel, gate metal or fixed charge, and the layer was put at the interface by hand. The potentials have no explicit long-range electrostatics. PET-MAD's energies favour large dipoles more than r²SCAN's do, so it probably exaggerates differences between layers. The slab's free faces can set its gap. The melt's height is fixed by an assumed volume for each oxide, which the added thickness mostly repeats.", "note": "This is one small glass. Its step scatters from glass to glass by 0.6 to 1.2 V, depending on the layer, so only the mean of many is a prediction. A state's shares are as the DFT code divides it among the atoms, and another division would give other shares.", "zero_of_the_shifts": "The blank only adds HfO₂ to HfO₂, which should shift nothing, yet its vacuum step lies 0.26 ± 0.05 V from that of the stack with no layer, for an unknown cause. So the zero of these shifts is unsure by about that much, and those from the blank were mostly more negative than the measured ones.", "threshold_shift_of_all_cells_V": {"mean": -0.52, "standard_error": 0.061, "cells": 114, "mean_from_the_stack_with_no_layer": -0.253}, "r2SCAN": {"vacuum_step_hafnia_less_silica_eV": -0.083, "slab_gap_eV": 0.806, "highest_filled_state_shares": {"Si": 0.0, "O": 0.95, "Hf": 0.04, "Ce": 0.01, "Tc": 0.0}, "lowest_empty_state_shares": {"Si": 0.0, "O": 0.44, "Hf": 0.02, "Ce": 0.07, "Tc": 0.47}, "threshold_shift_V": -1.701, "largest_force_left_eV_per_angstrom": 0.065, "dopants": {"Ce": {"effective_coordination_number": 5.21, "oxygen_bond_angstrom": 2.217, "share_of_its_oxygens_on_Si": 0.22, "share_of_its_oxygens_on_Hf": 0.69}, "Tc": {"effective_coordination_number": 4.46, "oxygen_bond_angstrom": 1.777, "share_of_its_oxygens_on_Si": 0.1, "share_of_its_oxygens_on_Hf": 0.5}}, "Si_O_Si_bridges": 45, "oxygens_on_one_Si": 6, "O_O_bonds": 0}, "structure_from_the_learned_potentials": {"cell_angstrom": [10.5, 10.5, 30.0], "elements": "Si Si Si O O Si O Si O O O O O Si O Si O Si O O O Si O O Si O O O O O Si Si Si O Si Si O Si O O O O Si O Si O O O O O Si Si O O O Si Si O O O Si O O Si O O O O O O O O O O Hf O Hf Hf Hf O O Hf O O O O O O Hf Hf O Hf Hf O O Hf Hf O O Hf Hf Hf O O O Hf O Hf O Hf Hf O O O O O Hf O O Hf O O O O O O O O O O Hf O O O O O Hf O O Hf O O O Hf Ce O O O Tc O O O O O Tc O Ce O Ce O O O O Ce O O O O Ce O Ce", "tags": "011111111000010101011101111100100011001111100111110000000001000010010111211122221121122112212122121221212111221211121122111121211211222121222221111111111111111111111111111", "positions_angstrom": [[6.223, 4.49, 6.386], [6.102, 4.67, 9.439], [9.414, 3.647, 11.344], [6.144, 1.526, 12.403], [9.315, 7.296, 10.694], [3.675, 6.365, 10.893], [1.183, 4.465, 9.429], [1.74, 3.93, 10.888], [0.853, 8.633, 11.409], [4.187, 0.811, 5.735], [7.568, 8.087, 5.837], [6.368, 3.982, 7.914], [7.666, 4.291, 5.638], [7.211, 4.282, 14.429], [9.73, 7.758, 7.318], [5.274, 0.436, 13.171], [4.166, 2.169, 7.93], [7.171, 8.928, 11.824], [9.373, 4.705, 7.572], [8.72, 9.308, 12.131], [9.349, 8.262, 16.2], [3.211, 1.034, 11.142], [4.89, 8.663, 6.19], [8.758, 5.068, 11.753], [9.913, 8.161, 11.981], [4.752, 5.569, 9.881], [7.307, 5.738, 9.716], [2.8, 0.358, 19.324], [3.679, 10.112, 8.029], [10.27, 10.38, 7.046], [6.928, 9.449, 8.806], [9.988, 9.17, 8.06], [6.169, 7.696, 6.646], [6.127, 0.39, 8.211], [8.073, 6.303, 11.005], [6.805, 2.894, 11.902], [9.416, 6.224, 5.289], [9.2, 7.764, 5.783], [9.388, 3.4, 9.737], [2.619, 5.192, 11.366], [6.377, 8.238, 16.009], [2.327, 10.367, 10.486], [1.806, 8.875, 10.102], [8.571, 9.499, 8.737], [10.389, 3.931, 8.585], [4.108, 6.963, 12.354], [10.247, 7.404, 13.348], [8.399, 2.534, 11.91], [2.891, 7.626, 10.089], [7.091, 7.265, 11.965], [9.216, 4.729, 5.942], [3.746, 9.859, 6.409], [6.428, 7.874, 8.27], [5.076, 3.48, 5.78], [2.205, 9.547, 5.868], [0.645, 10.102, 5.712], [0.906, 2.618, 6.043], [0.977, 9.071, 8.68], [0.717, 1.18, 5.241], [6.25, 3.404, 10.459], [3.995, 2.358, 6.309], [5.842, 6.102, 6.348], [2.51, 2.918, 5.917], [4.596, 0.791, 8.692], [4.563, 1.003, 10.254], [0.59, 2.769, 7.663], [10.373, 3.712, 5.366], [6.612, 9.404, 10.393], [10.183, 8.895, 5.017], [8.087, 10.115, 17.527], [3.795, 9.128, 14.702], [6.529, 5.656, 14.922], [9.776, 4.686, 23.16], [6.98, 3.877, 20.053], [7.628, 7.946, 17.455], [9.756, 1.373, 16.191], [1.028, 0.551, 23.453], [6.276, 8.459, 24.55], [2.772, 3.213, 24.553], [6.276, 9.933, 23.161], [8.008, 8.708, 21.13], [9.7, 7.411, 20.841], [6.276, 1.961, 22.968], [3.906, 9.066, 17.352], [8.144, 1.073, 21.307], [4.524, 1.916, 24.926], [1.026, 1.921, 24.926], [4.515, 0.732, 21.25], [8.059, 10.184, 19.708], [9.776, 3.215, 24.553], [2.778, 9.936, 23.167], [2.734, 7.354, 20.74], [6.273, 3.212, 24.552], [9.663, 3.528, 19.619], [1.026, 7.169, 24.926], [9.779, 8.464, 24.554], [8.203, 4.826, 18.792], [2.776, 1.963, 22.967], [0.316, 4.323, 17.222], [4.526, 0.549, 23.452], [4.524, 5.798, 23.446], [0.917, 9.852, 19.458], [6.279, 7.21, 22.964], [4.419, 6.158, 21.346], [8.022, 1.916, 24.924], [10.005, 2.093, 20.958], [8.276, 3.052, 17.604], [2.724, 1.934, 20.715], [8.027, 7.166, 24.919], [1.025, 5.802, 23.45], [6.01, 2.406, 20.844], [1.022, 4.363, 24.979], [0.612, 9.727, 14.631], [4.226, 3.168, 20.432], [1.193, 3.282, 21.274], [4.525, 4.357, 24.974], [10.269, 2.464, 17.768], [8.47, 10.349, 14.936], [9.782, 1.965, 22.969], [2.777, 8.462, 24.552], [6.752, 2.98, 15.256], [6.366, 1.013, 19.422], [9.812, 0.902, 19.265], [8.818, 4.441, 14.478], [8.024, 4.359, 24.975], [8.09, 6.092, 21.341], [9.778, 9.936, 23.166], [0.99, 8.568, 21.062], [1.537, 2.554, 18.883], [6.275, 4.683, 23.16], [4.73, 10.213, 19.282], [5.17, 0.601, 17.239], [4.528, 7.164, 24.919], [2.775, 7.213, 22.966], [9.787, 7.215, 22.967], [9.584, 8.772, 19.24], [8.025, 5.798, 23.448], [2.902, 6.011, 18.964], [2.773, 4.685, 23.164], [8.026, 0.548, 23.453], [4.528, 9.606, 24.977], [8.025, 9.608, 24.978], [1.028, 9.611, 24.983], [2.86, 7.247, 17.348], [7.325, 1.37, 16.428], [1.366, 5.448, 14.248], [6.469, 8.95, 19.01], [1.095, 6.056, 21.283], [3.999, 10.36, 16.009], [0.449, 3.633, 11.836], [2.03, 8.297, 18.859], [0.976, 0.682, 21.25], [2.566, 2.514, 10.972], [0.517, 10.058, 17.294], [9.945, 9.923, 15.846], [5.318, 0.651, 14.779], [5.491, 7.318, 14.338], [3.787, 6.717, 15.532], [1.171, 4.684, 19.529], [6.063, 9.482, 12.905], [8.44, 6.013, 16.981], [9.832, 6.038, 19.331], [6.533, 4.091, 12.939], [6.233, 7.235, 20.705], [3.737, 0.595, 12.623], [2.641, 0.795, 16.021], [6.892, 6.458, 18.772], [4.306, 8.592, 20.411], [10.051, 5.734, 15.645], [1.31, 7.24, 16.173], [2.04, 7.222, 13.967]]}, "structure_after_r2SCAN": {"cell_angstrom": [10.5, 10.5, 30.0], "elements": "Si Si Si O O Si O Si O O O O O Si O Si O Si O O O Si O O Si O O O O O Si Si Si O Si Si O Si O O O O Si O Si O O O O O Si Si O O O Si Si O O O Si O O Si O O O O O O O O O O Hf O Hf Hf Hf O O Hf O O O O O O Hf Hf O Hf Hf O O Hf Hf O O Hf Hf Hf O O O Hf O Hf O Hf Hf O O O O O Hf O O Hf O O O O O O O O O O Hf O O O O O Hf O O Hf O O O Hf Ce O O O Tc O O O O O Tc O Ce O Ce O O O O Ce O O O O Ce O Ce", "tags": "011111111000010101011101111100100011001111100111110000000001000010010111211122221121122112212122121221212111221211121122111121211211222121222221111111111111111111111111111", "positions_angstrom": [[6.223, 4.49, 6.386], [5.997, 4.584, 9.432], [9.306, 3.596, 11.317], [6.082, 1.414, 12.378], [9.176, 7.226, 10.643], [3.576, 6.276, 10.875], [1.158, 4.463, 9.452], [1.645, 3.871, 10.912], [0.73, 8.529, 11.375], [4.187, 0.811, 5.735], [7.568, 8.087, 5.837], [6.368, 3.982, 7.914], [7.666, 4.291, 5.638], [6.842, 4.194, 14.371], [9.73, 7.758, 7.318], [5.156, 0.371, 13.138], [4.166, 2.169, 7.93], [7.059, 8.867, 11.808], [9.373, 4.705, 7.572], [8.608, 9.224, 12.132], [8.899, 8.301, 15.991], [3.118, 0.986, 11.121], [4.89, 8.663, 6.19], [8.639, 5.005, 11.76], [9.783, 8.072, 11.939], [4.609, 5.441, 9.859], [7.163, 5.667, 9.742], [2.298, 0.34, 19.174], [3.679, 10.112, 8.029], [10.27, 10.38, 7.046], [6.926, 9.451, 8.802], [9.988, 9.17, 8.06], [6.169, 7.696, 6.646], [6.127, 0.39, 8.211], [7.947, 6.238, 11.009], [6.689, 2.79, 11.832], [9.416, 6.224, 5.289], [9.2, 7.764, 5.783], [9.355, 3.396, 9.705], [2.496, 5.143, 11.448], [6.003, 8.275, 15.995], [2.259, 10.278, 10.522], [1.733, 8.802, 10.119], [8.571, 9.499, 8.737], [10.389, 3.931, 8.585], [4.025, 6.881, 12.312], [10.064, 7.221, 13.261], [8.286, 2.464, 11.823], [2.789, 7.531, 10.078], [6.963, 7.212, 11.939], [9.216, 4.729, 5.942], [3.746, 9.859, 6.409], [6.428, 7.874, 8.27], [5.076, 3.48, 5.78], [2.205, 9.547, 5.868], [0.645, 10.102, 5.712], [0.906, 2.618, 6.043], [0.977, 9.071, 8.68], [0.717, 1.18, 5.241], [6.135, 3.267, 10.377], [3.995, 2.358, 6.309], [5.842, 6.102, 6.348], [2.51, 2.918, 5.917], [4.596, 0.791, 8.692], [4.479, 0.967, 10.249], [0.59, 2.769, 7.663], [10.373, 3.712, 5.366], [6.569, 9.394, 10.374], [10.183, 8.895, 5.017], [7.6, 10.207, 17.398], [3.493, 9.108, 14.57], [6.361, 5.696, 14.724], [9.277, 4.758, 23.024], [6.476, 3.914, 19.919], [7.344, 8.0, 17.444], [9.345, 1.435, 16.038], [0.528, 0.624, 23.317], [5.777, 8.532, 24.414], [2.273, 3.285, 24.416], [5.777, 10.006, 23.025], [7.558, 8.793, 20.999], [9.2, 7.461, 20.7], [5.776, 2.033, 22.831], [3.435, 9.019, 17.217], [7.632, 1.155, 21.162], [4.025, 1.989, 24.789], [0.527, 1.994, 24.789], [4.023, 0.76, 21.1], [7.544, 10.262, 19.588], [9.276, 3.287, 24.416], [2.278, 10.008, 23.03], [2.242, 7.386, 20.622], [5.774, 3.284, 24.416], [9.181, 3.554, 19.498], [0.527, 7.242, 24.79], [9.28, 8.536, 24.418], [7.737, 4.86, 18.704], [2.277, 2.036, 22.831], [-0.118, 4.343, 17.107], [4.026, 0.622, 23.316], [4.024, 5.87, 23.31], [0.422, 9.881, 19.25], [5.78, 7.282, 22.827], [3.902, 6.216, 21.203], [7.522, 1.989, 24.787], [9.517, 2.123, 20.829], [7.825, 3.108, 17.476], [2.216, 1.959, 20.575], [7.528, 7.239, 24.783], [0.526, 5.875, 23.313], [5.508, 2.461, 20.72], [0.523, 4.436, 24.843], [0.105, 9.804, 14.412], [3.717, 3.194, 20.298], [0.703, 3.324, 21.145], [4.025, 4.43, 24.837], [9.817, 2.49, 17.642], [7.997, 10.463, 14.78], [9.283, 2.038, 22.833], [2.277, 8.534, 24.416], [6.095, 3.06, 15.228], [5.864, 1.077, 19.285], [9.316, 0.912, 19.125], [8.447, 4.154, 14.503], [7.525, 4.431, 24.839], [7.606, 6.137, 21.191], [9.279, 10.008, 23.029], [0.452, 8.635, 20.855], [1.048, 2.533, 18.78], [5.776, 4.756, 23.024], [4.241, 10.252, 19.21], [4.685, 0.649, 17.103], [4.028, 7.237, 24.783], [2.275, 7.285, 22.829], [9.287, 7.288, 22.83], [8.985, 8.728, 18.974], [7.525, 5.87, 23.312], [2.457, 6.012, 18.832], [2.273, 4.758, 23.028], [7.526, 0.62, 23.316], [4.029, 9.679, 24.841], [7.525, 9.68, 24.842], [0.529, 9.684, 24.846], [2.377, 7.207, 17.233], [6.89, 1.43, 16.328], [1.002, 5.094, 14.231], [5.975, 9.015, 18.899], [0.609, 6.122, 21.149], [3.66, 10.263, 15.906], [0.339, 3.565, 11.822], [1.501, 8.275, 18.663], [0.482, 0.723, 21.104], [2.466, 2.461, 10.94], [0.066, 10.073, 17.102], [9.484, 9.984, 15.649], [5.099, 0.531, 14.739], [5.257, 7.362, 14.311], [3.441, 6.7, 15.419], [0.686, 4.716, 19.425], [5.897, 9.401, 12.843], [8.04, 6.044, 16.893], [9.369, 6.065, 19.211], [6.322, 3.994, 12.822], [5.742, 7.287, 20.579], [3.632, 0.584, 12.601], [2.302, 0.703, 15.78], [6.482, 6.528, 18.662], [3.793, 8.632, 20.28], [9.589, 5.685, 15.524], [0.909, 7.089, 15.964], [1.8, 6.758, 13.836]]}, "run_times": ["melt and quench of 2 cells with the learned potential PET-MAD, 64 runs (171 atoms): 2,659 to 7,281 s each on 4 vCPUs (AMD EPYC, Intel Xeon).", "r²SCAN relaxation, 127 runs (171 atoms): 703 to 15,956 s each on 16 vCPUs (AMD EPYC, Intel Xeon).", "HSE06 single point, 4 runs (171 atoms): 905 to 3,491 s each on 16 vCPUs (AMD EPYC, Intel Xeon).", "r²SCAN relaxation, with no result as it passed its time limit: 21,604 s on 16 vCPUs (AMD EPYC)."]}